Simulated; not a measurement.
{"formula": "CsLuSe2", "space_group": "R-3m", "property": "refractive index and optical absorption", "method": {"name": "r²SCAN+rVV10 by independent particles, moved to HSE06's gap, without excitons, local fields, phonons or spin–orbit coupling", "program": "dft", "known_error": "In our tests on 54 crystals with direct gaps over 1.2 eV, it missed the refractive index measured below the gap by 3% on average, while Abbe numbers were about a quarter too high, and absorption near the edge was often only half the measured."}, "notes": ["The onsets share the error of HSE06's gap. In our tests on 150 semiconductors to which it gave 1 to 4 eV, HSE06 missed the measured gap by 0.3 eV on average, and was up to about 1 eV too narrow in ionic ones.", "The remaining notes are on the crystal's structure and ground state.", "The gap in r²SCAN+rVV10 is typically 20 to 30% too narrow, by our tests."], "caution": "Some of these results are doubtful; see the notes after them.", "structure": {"cell": {"a": 4.127, "c": 24.884}, "sites": [["Cs", "3a", 0, 0, 0], ["Lu", "3b", 0, 0, 0.5], ["Se", "6c", 0, 0, 0.2279]], "relaxed_in": "r²SCAN+rVV10", "starting_structure": "a calculated one from the Alexandria database"}, "values": {"refractive_index_at_long_wavelengths": 2.31, "electronic_permittivity": 5.32, "refractive_index_at_589_nm": 2.44, "refractive_index_at_589_nm_by_polarisation": {"across c": 2.47, "along c": 2.39}, "birefringence_at_long_wavelengths": 0.057, "birefringence_at_589_nm": 0.08, "abbe_number": 12, "onset_of_direct_absorption_at_1_per_μm_eV": 3.41, "onset_above_band_gap_eV": 0.84, "onset_of_direct_absorption_at_10_per_μm_eV": 3.51, "direct_absorption_at_589_nm_per_μm": 0, "efficiency_of_an_ideal_solar_cell_0.5_μm_thick_by_direct_absorption_percent": 1.2}, "ground_state": {"method": "r²SCAN+rVV10", "program": "dft", "energy_above_hull_meV_per_atom": 0, "magnetic_order": "none"}, "notes_on_the_results": {"notes": ["Every transition is moved up by 0.49 eV, which makes the least direct gap 3.28 eV, as in HSE06. The band gap in HSE06 is 2.57 eV, and without phonons nothing is absorbed between the two.", "The transition across r²SCAN+rVV10's least direct gap, at Γ, is weak: its Kane energy 2|p|²/m is 0.19 eV, as a mean over polarisations (0.28 across c and 0.00 along c). That is summed over the 2 transitions within about 0.03 eV of the lowest. The first transition at that point whose mean Kane energy is 1 eV or more lies 0.23 eV higher.", "The polarisations' onsets lie close together: their spread, from where one reaches 1 per μm to where all do, is 0.02 eV.", "Up to 10 eV, the mean ε₂, smoothed by 0.1 eV, has peaks of 7.5 at 4.3 eV, 5.0 at 5.6 eV, 8.3 at 6.7 eV and 8.1 at 7.6 eV.", "Sunlight (AM1.5G) offers 5.4 mA/cm² above the band gap of 2.57 eV, of which a film 500 nm thick on a mirror, with no reflection at its front, absorbs 0.6 by direct transitions. With only the radiative loss of a perfect absorber with that gap, a film's efficiency would be 1.2%. With so indirect a gap a real film also absorbs with a phonon's help, as silicon does, and could be far more efficient.", "Spin–orbit coupling, which is left out, narrows the least direct gap by 0.18 eV, and may move the onsets by as much."]}, "run_times": {"this_property": ["HSE06 single point with band energies (4 atoms, 100 k-points, bands at 1 k-point): 7 s on 16 vCPUs (AMD EPYC).", "r²SCAN+rVV10 single point with independent-particle optics (4 atoms, 196 k-points, 61 bands, k·p interpolation between the k-points): 25 s on 4 vCPUs (AMD EPYC).", "r²SCAN+rVV10 single point with independent-particle optics (4 atoms, 196 k-points, 1 k-point for the optics, 15 empty bands): 14 s on 4 vCPUs (AMD EPYC).", "Together these used 4.5 vCPU-minutes."]}}